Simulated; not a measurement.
{"formula": "K4CuV5O15Cl", "space_group": "P4", "property": "band gap", "method": {"name": "HSE06, without phonons or spin–orbit coupling", "program": "dft", "known_error": "In our tests on nine magnetic oxides of copper, HSE06's gap was always wider than the measured one, by 1.4 eV on average."}, "notes": ["The least direct gap is taken within one spin.", "The remaining notes are on the crystal's structure and ground state.", "r²SCAN can choose the wrong magnetic order, or give one to a crystal that really has none."], "caution": "The crystal's structure or ground state is in some doubt; see the notes after the results.", "structure": {"cell": {"a": 8.841, "c": 5.466}, "sites": [["K", "4d", 0.1533, 0.3149, 0], ["Cu", "1a", 0, 0, 0.4069], ["V", "1b", 0.5, 0.5, 0.4377], ["V", "4d", 0.138, 0.6303, 0.4703], ["O", "1b", 0.5, 0.5, 0.7268], ["O", "2c", 0, 0.5, 0.3507], ["O", "4d", 0.0929, 0.8028, 0.3686], ["O", "4d", 0.1396, 0.622, 0.7687], ["O", "4d", 0.3143, 0.5836, 0.3455], ["Cl", "1a", 0, 0, 0.8707]], "relaxed_in": "r²SCAN", "starting_structure": "a measured one from the Crystallography Open Database"}, "values": {"band_gap_eV": 2.31, "gap_type": "indirect, but nearly direct", "valence_top_at": "A", "conduction_bottom_at": "Z", "least_direct_gap_eV": 2.32, "least_direct_gap_at": "Z", "sizes_of_the_largest_moments_within_atomic_spheres_μB": {"Cu": 0.78}}, "ground_state": {"method": "r²SCAN", "program": "dft", "energy_above_hull_meV_per_atom": 0, "band_gap_eV": 0.65, "magnetic_order": "ferromagnetic", "kind_of_order_is_decided_in_this_method": false}, "notes_on_the_results": {"notes": ["Both edges belong to the minority spin.", "The remaining notes are on the crystal's structure and ground state.", "The magnetic order is undecided, since the lowest states are too close to rank with confidence.", "The gap depends on the order: in r²SCAN and on the same k-points, another state, with opposed spins and no net moment, has a gap that is 0.20 eV wider."]}, "run_times": {"this_property": ["HSE06 single point (26 atoms, 16 k-points, spin-polarised): 48 s on 16 vCPUs (AMD EPYC)."]}}